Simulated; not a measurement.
{"formula": "NbZn2Ga", "space_group": "P4/mmm", "property": "optical response and colour of a metal", "method": {"name": "r²SCAN", "program": "dft", "known_error": "In our tests on 21 metals, its reflectance near 633 nm missed the measured one by 4 percentage points in the median, but by 19 to 28 in copper, TiN and AuAl₂, and in an earlier test by 38 in VN."}, "notes": ["The spectrum is that of independent particles, without local fields or spin–orbit coupling. The free electrons' damping isn't calculated, but taken as 0.1 eV. The transitions between bands are smeared by 0.1 eV, and their lifetimes, which would smooth peaks and dips, are left out.", "A reflectance is a flat surface's at normal incidence, and the colour is that of its mirror reflection in daylight. They and ε are means over polarisations. The film is free-standing and has that mean ε, and the sunlight is AM1.5G. The sphere is far smaller than the wavelength, and a value for a range is a mean over photon energy.", "The lowest plasmon is taken as the first energy at which ε₁ rises through zero with an ε₂ under 2, or under 5 if that zero is sharp. The strongest peak of energy loss can lie far higher. Over 8 eV ε₁ often grazes zero, so the plasmon can be many eV wide, and another zero could have counted. Its energy hasn't been tested against measurement."], "structure": {"cell": {"a": 3.875, "c": 3.988}, "sites": [["Nb", "1a", 0, 0, 0], ["Zn", "2e", 0, 0.5, 0.5], ["Ga", "1c", 0.5, 0.5, 0]], "relaxed_in": "r²SCAN", "starting_structure": "a calculated one from the Open Quantum Materials Database"}, "values": {"unscreened_plasma_energy_of_free_electrons_eV": 4.99, "least_unscreened_plasma_energy_over_polarisations_eV": 4.84, "polarisation_of_plasmon_and_onset": "none, as they are those of the mean ε", "lowest_plasmon_eV": 15.97, "interband_onset_eV": null, "reflectance_percent": {"450 nm": 47, "550 nm": 45, "633 nm": 44, "650 nm": 44}, "permittivity_at_633_nm": {"ε1": 10, "ε2": 15}, "interband_ε2": {"0.5 eV": 15, "0.75 eV": 13, "1 eV": 8.4, "1.25 eV": 8.5, "1.5 eV": 11, "2 eV": 15, "3 eV": 14, "5 eV": 15}, "colour_CIELAB": {"L*": 73, "a*": 0, "b*": -2, "C*": 2}, "sunlight_absorbed_by_an_opaque_piece_percent": 52, "daylight_through_a_10_nm_film_percent": 27, "width_of_hyperbolic_range_eV": 0.0, "absorption_of_a_small_sphere_in_water_um2_per_um3": {"400 to 700 nm": 11, "700 to 1350 nm": 8.2}, "mean_interband_ε2_from_800_to_2500_nm": 11}, "ground_state": {"method": "r²SCAN", "program": "dft", "energy_above_hull_meV_per_atom": 0, "magnetic_order": "none"}, "notes_on_the_results": {"notes": ["The free electrons' plasma energy is 4.99 eV (5.1 across c and 4.8 along c). The mean ε₁ first rises through zero at 1.16 eV, but with an ε₂ of 9.6 that is too damped to count as a plasmon. The lowest zero that is sharp, or has little loss, is the plasmon at 15.97 eV.", "Up to 8 eV, the mean ε₂ of the transitions between bands has local peaks of 16 at 0.5 eV, 17 at 2.6 eV and 16 at 5.6 eV. It is already over 1 at 0.3 eV, the lowest energy that is looked at, so no onset is given. A clear window, in which it stays under 1 just above the plasmon, is looked for only where the plasmon lies under 5 eV.", "At 633 nm, depending on the polarisation, it reflects 46% across c and 40% along c, a contrast of 6 points.", "Between 0.5 and 5 eV, a small sphere of it in water absorbs with its most prominent peak at 1.12 eV, where its cross-section for each volume is 12 μm² per μm³ and ε is −3.0 + 8.1i for the polarisation that absorbs most. By 5 eV that cross-section has risen further, to 30. The sphere's plasmon needs ε₁ near −3.5 and a small ε₂.", "From 5.31 eV to 5.60 eV, ε₁ is negative for one polarisation and positive for another. But to count as hyperbolic it has to be larger in size than ε₂ in both, and no such range is 0.05 eV wide. Within that stretch it comes nearest at 5.54 eV, where ε is 1.1 + 17i across c and −1.0 + 14i along c."]}, "run_times": {"this_property": ["r²SCAN single point with independent-particle optics (4 atoms, 972 k-points, 24 empty bands, k·p interpolation between the k-points): 4.0 min on 4 vCPUs (AMD EPYC)."]}}